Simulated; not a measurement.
{"formula": "Rb3YU2Te6", "space_group": "C2/m", "property": "electric field gradients and quadrupole couplings", "method": {"name": "r²SCAN+rVV10", "program": "dft", "known_error": "In our tests on 74 crystals, none a known magnet or with a U, 83 quadrupole couplings lay typically 10% from the measured ones, but small ones can be far off, and in four salts with nearly degenerate d orbitals Fe's Mössbauer splittings were mostly 1.6 to 3 times too large."}, "notes": ["The gradients are for atoms at rest. Vzz is the tensor's principal value of largest size. A coupling is the size of eQVzz/h, for the isotope's tabulated quadrupole moment Q (Stone, IAEA, INDC(NDS)-0833, 2021). A site's number counts its element's sites in the structure's order.", "Spin–orbit coupling is left out, which can move the gradients at and beside U and Te. In our tests it moved some heavy elements' by next to nothing, and Bi's in Bi₂Se₃ by over half.", "The gradients are those of the magnetic state, whose order, uneven filling of the orbitals or slight distortion can give a site a gradient or an asymmetry that the structure's symmetry forbids. Where it makes a site's atoms differ, the largest is given. An NQR line leaves out the hyperfine field of that order, which would split it.", "The remaining notes are on the crystal's structure and ground state.", "A partly filled 5f shell has several states in r²SCAN, and a calculation can end in one that is up to 0.1 eV per atom above the lowest, with another gap and another ranking of the magnetic orders.", "The ground state's moments on uranium are the spins alone, without the orbital moments that spin–orbit coupling brings. The real moments on uranium, and their order, may be quite different, or they may vanish.", "The ground state's two gaps alone don't show whether spin–orbit coupling has inverted the bands.", "With spin–orbit coupling a gap in r²SCAN+rVV10 is usually too narrow, unless the bands are inverted, so it needn't be nearer the real one than the gap without.", "r²SCAN+rVV10 can choose the wrong magnetic order, or give one to a crystal that really has none."], "caution": "The crystal's structure or ground state is in some doubt; see the notes after the results.", "values": {"sites": {"Rb1": {"Vzz_1e21_V_per_m2": -3.11, "asymmetry": 0.09, "Vzz_axis": "at 43° to its shortest bond (to Te)", "isotope": "87Rb", "quadrupole_coupling_size_MHz": 10.0, "highest_NQR_line_MHz": 5.03}, "Rb2": {"Vzz_1e21_V_per_m2": -3.06, "asymmetry": 0.02, "Vzz_axis": "at 43° to its shortest bond (to Te)", "isotope": "87Rb", "quadrupole_coupling_size_MHz": 9.87, "highest_NQR_line_MHz": 4.94}, "Y": {"Vzz_1e21_V_per_m2": 0.059, "asymmetry": 0.53}, "U": {"Vzz_1e21_V_per_m2": null}, "Te1": {"Vzz_1e21_V_per_m2": 3.71, "asymmetry": 0.09}, "Te2": {"Vzz_1e21_V_per_m2": 3.63, "asymmetry": 0.06}}}, "structure": {"cell": {"a": 7.936, "b": 13.744, "c": 8.845, "beta": 107.41}, "sites": [["Rb", "2a", 0, 0, 0], ["Rb", "4g", 0, 0.3312, 0], ["Y", "2d", 0, 0.5, 0.5], ["U", "4h", 0, 0.1664, 0.5], ["Te", "4i", 0.2429, 0, 0.7065], ["Te", "8j", 0.2315, 0.3369, 0.7056]], "relaxed_in": "r²SCAN+rVV10", "starting_structure": "a calculated one from the Alexandria database"}, "ground_state": {"method": "r²SCAN+rVV10", "program": "dft", "energy_above_hull_meV_per_atom": 1, "magnetic_order": "ferromagnetic", "kind_of_order_is_decided_in_this_method": false}, "notes_on_the_results": {"notes": ["In 10²¹ V/m², Vzz comes out as +1.65 (asymmetry 0.11) at U. That isn't given as a value, since the f shell may be partly filled, and this calculation can't be relied on for which of its orbitals are filled.", "The remaining notes are on the crystal's structure and ground state.", "The magnetic order is undecided, since the lowest states are too close to rank with confidence.", "The gap depends on the order: in r²SCAN+rVV10 and on the same k-points, another state, with opposed spins and no net moment, has a gap that is 0.09 eV wider.", "The magnetic order is in doubt, since the runs that ranked the orders may have filled the orbitals differently.", "In r²SCAN+rVV10, a gap as narrow as this crystal's is often half the real one, or less."]}, "run_times": {"this_property": ["r²SCAN+rVV10 single point with electric field gradients (12 atoms, 100 k-points, spin-polarised): 5.2 min on 16 vCPUs (AMD EPYC)."]}}